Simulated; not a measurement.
{"formula": "EuRh2Ge2", "space_group": "I4/mmm", "property": "orbital make-up of the electronic states", "method": {"name": "r²SCAN, with Löwdin's projections of the states", "program": "our DFT code", "known_error": "In our tests on 61 crystals, our DFT code and VASP agreed within 0.05 eV on a centre and 1 point on a share nine times in ten, but another choice of orbitals often changes a share by 10 to 60% of itself, and typically moves a centre by 0.1 eV, or by 0.3 for an early metal's d and 0.7 for a metal's p."}, "notes": ["Our DFT code projects the states on free atoms' orbitals, made orthogonal by Löwdin's method, and our own script averages over energy, so counts and shares are approximate.", "A shell's centre is the mean energy of the middle 80% of its filled states, over all its element's atoms, and its marks are the means around their 10% and 90% points. Its count includes its share of the bonds, so a formally empty shell has one too.", "Energies are from the Fermi level, and states are counted down to −12 eV, or −17 for Eu 5d, Ge 4s and Ge 4p. A shell may have gaps between its marks, so its centre is a mean and needn't be a level. Weight in a distant band can pull a mark far out, and the centre too.", "Densities of states are of both spins, and are converged to about 5%, except beside narrow peaks and in dips. Those at the Fermi level are averaged over about 0.1 eV, so beside a steep edge they take in its tail.", "The rest of the states lies in shells that aren't named, such as most elements' outer s, or in no orbital, as between the atoms. Most metals' empty p shells aren't projected on, so their neighbours' counts and shares take in part of that weight.", "The d shell of Eu is wide enough to take in part of the neighbours' states, so its weight in the filled states and at the Fermi level can be too high.", "These states are calculated without spin–orbit coupling, which would split Eu 4f.", "The remaining notes are on the crystal's structure and ground state.", "r²SCAN puts Eu's filled 4f levels too high, which narrows the gap of a compound of divalent Eu or closes it, and its volume can be 5% too small.", "r²SCAN can choose the wrong magnetic order in a metal."], "caution": "The crystal's structure or ground state is in some doubt; see the notes after the results.", "values": {"filled_shells": {"Eu 5d": {"electrons_per_atom": 1.7, "centre_eV": -3.69, "lower_mark_eV": -9.7, "upper_mark_eV": -0.6}, "Eu 4f": {"electrons_per_atom": 6.8, "centre_eV": -0.39, "lower_mark_eV": -0.5, "upper_mark_eV": -0.2}, "Rh 4d": {"electrons_per_atom": 8.3, "centre_eV": -3.04, "lower_mark_eV": -5.0, "upper_mark_eV": -1.5}, "Ge 4s": {"electrons_per_atom": 1.3, "centre_eV": -9.42, "lower_mark_eV": -10.6, "upper_mark_eV": -4.9}, "Ge 4p": {"electrons_per_atom": 2.7, "centre_eV": -3.67, "lower_mark_eV": -5.8, "upper_mark_eV": -1.1}}, "states_at_the_fermi_level_per_eV_per_atom": 0.49, "mean_states_per_eV_per_atom_in_ranges_from_the_fermi_level": {"−1.5 to 0 eV": 1.29, "−0.3 to 0 eV": 1.16, "0 to 0.3 eV": 0.45, "0 to 1.5 eV": 0.57}, "shares_at_the_fermi_level_percent": {"Eu 4f": 36, "Rh 4d": 25, "Ge 4p": 17, "Eu 5d": 15, "Ge 4s": 2, "the rest": 5}, "states_at_the_fermi_level_per_eV_per_atom_of_its_element": {"Eu 5d": 0.36, "Eu 4f": 0.88, "Rh 4d": 0.31, "Ge 4s": 0.028, "Ge 4p": 0.21}}, "structure": {"cell": {"a": 4.163, "c": 10.589}, "sites": [["Eu", "2a", 0, 0, 0], ["Rh", "4d", 0, 0.5, 0.25], ["Ge", "4e", 0, 0, 0.3715]], "relaxed_in": "r²SCAN", "starting_structure": "a calculated one from the Materials Project"}, "ground_state": {"method": "r²SCAN", "program": "our DFT code", "energy_above_hull_meV_per_atom": 0, "magnetic_order": "ferromagnetic", "kind_of_order_is_decided_in_this_method": false}, "notes_on_the_results": {"notes": ["Within 1.5 eV of the Fermi level the density of states, per eV and atom and averaged over about 0.1 eV, is highest (4.93) at −0.40 eV. It stays above half of that from −0.53 to −0.28 eV. Within 1.5 eV of the Fermi level it is lowest (0.33) at the upper end of that range.", "The remaining notes are on the crystal's structure and ground state.", "The magnetic order is undecided, since the lowest states are too close to rank with confidence."]}, "run_times": {"this_property": ["Our DFT code, r²SCAN single point with density of states (5 atoms, 9×9×9 k-mesh, 17×17×17 k-mesh for the density of states, spin-polarised): 26 s on 16 vCPUs (AMD EPYC)."]}}